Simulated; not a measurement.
{"formula": "CoSb", "space_group": "P6_3/mmc", "property": "phonon spectrum", "method": {"name": "harmonic phonons by finite displacements in r²SCAN", "program": "The DFT code for the forces and phonopy 4.13 for the interpolation, with our own scripts for the force constants and sums", "known_error": "In our tests on crystals that r²SCAN makes magnetic metals, the highest optical frequency at Γ, without any longitudinal shift, was typically 4% from the measured one and at worst 19% (12 crystals), but it gave a stable ferromagnet (hcp Co) a large imaginary mode in two programs."}, "notes": ["The force constants are from frozen waves at 12 distinct wavevectors, on a superlattice that is at least 12 Å across.", "Its magnetic state has less symmetry than its space group, as has any distortion that comes with it, which can split modes, and where it makes two kinds of one named point, the softer is listed.", "The electrons are smeared by 0.15 eV, which weakens any anomaly that comes from the Fermi surface.", "The sums over the modes are given whether or not the crystal survives to each temperature, and leave out anharmonicity, thermal expansion, the electrons' part and the spins' part.", "The k-points can move a metal's low modes far: in our tests a denser mesh raised one by half in one metal, and made a large imaginary one real in another.", "The spectrum is that of this magnetic state, and weak moments that the real metal lacks could hide an instability.", "An instability that the Fermi surface causes between the calculated wavevectors could be missed, as could a weak one to a uniform strain.", "The Debye temperature is that of a Debye spectrum with the same mean frequency, and can lie far from the usual one, which rests on the sound waves.", "The dispersion's lines are in the reciprocal axes of the conventional cell, and run from Γ up to the wave that doubles the primitive cell. A point with * is interpolated, which is least sure for the lowest branches, and can make a real mode imaginary. The moments make some equivalent directions unlike. Each line is only one of those, and its indices don't say which.", "The values leave out spin–orbit coupling.", "The remaining notes are on the crystal's structure and ground state.", "r²SCAN puts the magnetic metals Cr, Fe and Co too low in energy beside many of their compounds, so one that has been made can seem unstable, most of all where that element is among its competing phases.", "r²SCAN can give a metal moments that are too large, or that the real one lacks, and can choose the wrong order."], "caution": "The crystal's structure or ground state is in some doubt; see the notes after the results.", "structure": {"cell": {"a": 3.871, "c": 5.158}, "sites": [["Co", "2a", 0, 0, 0], ["Sb", "2c", "1/3", "2/3", 0.25]], "relaxed_in": "r²SCAN", "starting_structure": "a measured one from the Crystallography Open Database"}, "values": {"has_imaginary_modes": false, "highest_frequency_cm-1": 271, "optical_frequencies_at_gamma_cm-1": [148, 150, 151, 164, 166, 178, 231, 231, 271], "frequencies_at_zone_boundary_cm-1": {"M": [78, 86, 128, 128, 143, 155, 160, 174, 213, 215, 227, 269], "A": [94, 94, 95, 95, 119, 119, 208, 208, 208, 208, 232, 232], "L": [102, 102, 104, 104, 143, 143, 208, 208, 215, 215, 231, 231]}, "dispersion_cm-1": {"(ζ, 0, 0)": {"ζ = 0": [0, 0, 0, 148, 150, 151, 164, 166, 178, 231, 231, 271], "ζ = 1/8*": [32, 39, 56, 137, 146, 149, 166, 174, 182, 229, 231, 270], "ζ = 1/4*": [60, 72, 104, 120, 140, 147, 168, 173, 196, 225, 229, 269], "ζ = 3/8*": [79, 81, 120, 130, 142, 144, 165, 173, 208, 219, 228, 269], "ζ = 1/2": [78, 86, 128, 128, 143, 155, 160, 174, 213, 215, 227, 269]}, "(ζ, ζ, 0)": {"ζ = 0": [0, 0, 0, 148, 150, 151, 164, 166, 178, 231, 231, 271], "ζ = 1/6*": [72, 82, 111, 113, 134, 151, 163, 179, 197, 223, 227, 269], "ζ = 1/4*": [95, 97, 105, 121, 138, 157, 161, 186, 204, 219, 224, 268], "ζ = 1/3*": [91, 93, 112, 131, 135, 158, 161, 197, 198, 220, 221, 267], "ζ = 1/2": [78, 86, 128, 128, 143, 155, 160, 174, 213, 215, 227, 269]}, "(0, 0, ζ)": {"ζ = 0": [0, 0, 0, 148, 150, 151, 164, 166, 178, 231, 231, 271], "ζ = 1/8*": [26, 27, 39, 141, 143, 148, 172, 173, 183, 229, 229, 268], "ζ = 1/4*": [50, 52, 73, 128, 129, 142, 184, 184, 195, 225, 225, 261], "ζ = 3/8*": [73, 75, 99, 113, 114, 132, 196, 196, 213, 217, 218, 248], "ζ = 1/2": [94, 94, 95, 95, 119, 119, 208, 208, 208, 208, 232, 232]}}, "density_of_states": {"bin_width_cm-1": 20, "percent_of_modes": [0, 0, 1, 3, 12, 10, 12, 10, 5, 12, 12, 14, 4, 4]}, "mean_frequency_cm-1": 163, "mean_frequency_by_element_cm-1": {"Co": 191, "Sb": 134}, "debye_temperature_of_the_mean_frequency_K": 313, "widest_gap_cm-1": 0, "zero_point_energy_meV_per_atom": 30.3, "vibrational_free_energy_meV_per_atom": {"50 K": 30, "100 K": 26, "200 K": 8, "298 K": -22, "600 K": -155, "1000 K": -392}, "vibrational_entropy_J_per_K_mol_atoms": {"50 K": 2.8, "100 K": 10.7, "200 K": 24.2, "298 K": 33.4, "600 K": 50.3, "1000 K": 62.9}, "isochoric_heat_capacity_J_per_K_mol_atoms": {"50 K": 6.8, "100 K": 16.0, "200 K": 22.1, "298 K": 23.6, "600 K": 24.6, "1000 K": 24.8}, "isochoric_specific_heat_at_298_K_J_per_g_K": 0.261, "mean_on_site_force_constant_N_per_m": {"Co": 136, "Sb": 145}, "rms_displacement_along_one_axis_at_298_K_Å": {"Co": 0.074, "Sb": 0.071}, "rms_displacement_along_one_axis_at_0_K_Å": {"Co": 0.041, "Sb": 0.034}, "rms_displacement_by_axis_at_298_K_Å": {"Co": {"c": 0.067, "perpendicular to c": 0.078}, "Sb": {"c": 0.076, "perpendicular to c": 0.068}}}, "measured": ["Measured: heat capacity 51.2 J/(mol K) (290 to 373 K).", "Measured: heat capacity 51.2 J/(mol K) (290 to 373 K, mean over 17-100 C).", "Measured: standard entropy 70.7 J/(mol K) (hexagonal, 298 K)."], "ground_state": {"method": "r²SCAN", "program": "dft", "energy_above_hull_meV_per_atom": 68, "magnetic_order": "antiferromagnetic"}, "notes_on_the_results": {"notes": ["The zone's boundary is listed only where a wave doubles the cell. The softest mode there has 75% of its kinetic energy on Sb and 25% on Co. Sb moves furthest.", "The spectrum has no gap wider than 6 cm⁻¹.", "The forces are those of its calculated antiferromagnetic order at 0 K.", "The remaining notes are on the crystal's structure and ground state.", "In its magnetic order, a distortion strains the crystal by up to 0.3%, which is averaged out in the structure that is given."]}, "run_times": {"this_property": ["r²SCAN single point, 31 runs (spin-polarised): from 23 s (8 atoms, 1,152 k-points) to 6.2 min (16 atoms, 576 k-points) on 16 vCPUs, summing to 86 min.", "r²SCAN single point, 12 runs (32 atoms, 288 k-points, spin-polarised): 2.2 to 3.4 min each on 32 vCPUs (AMD EPYC), summing to 33 min.", "phonopy, phonon spectrum and thermal properties from given force constants (4 atoms): 2 s on 4 vCPUs (AMD EPYC).", "phonopy, phonon density of states from given force constants (4 atoms): 1 s on 4 vCPUs (AMD EPYC).", "phonopy, phonon dispersion from given force constants (4 atoms): 1 s on 4 vCPUs (AMD EPYC).", "Together these used 41 vCPU-hours."]}}